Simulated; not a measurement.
{"material": "amorphous Ta₁O₂.₁₄N₀.₂₄ on GaN", "family": "amorphous insulators on GaN and silicon carbide", "design": {"channel": "GaN", "host": "Ta", "guest": null, "share": 0.5, "nitrogen": 0.1}, "what": "one periodic stack of amorphous Ta₁O₂.₁₄N₀.₂₄ and GaN(0001), with two interfaces", "formula": "Ga120Ta30H18N128O72", "method": "Quenched from the melt with the learned potential PET-MAD, and partly relaxed in r²SCAN with the channel's inner planes held. The barriers use this stack's line-up, HSE06 edges for the channel, and dielectric-dependent PBE0 edges for the vibrating glass. The channel is two mirrored halves, whose backs are capped with hydrogen and face each other across a gap.", "check_against_measurements": {"summary": "Barriers for holes were compared with 18 photoemission values from three groups, mostly of simple oxides on GaN. A change of insulator within one group's values was 0.63 eV off, against 1.03 eV for predicting no change, but among the metal oxides alone it was hardly better than predicting no change. Barriers for electrons failed the same check (1.6 eV off, no better than no change), and oxynitrides, the interface's own dipole and the other properties are unchecked.", "properties": {"barrier for holes": {"bar": "missed, with an error in a change of 0.63 eV, where 0.5 was allowed and predicting no change gives 1.03", "least_change_taken_as_resolved": "0.65 eV"}}, "failed": {"barrier for electrons": "an error in a change of 1.63 eV, against a bar of 0.50 and 1.60 for predicting no change"}}, "known_limit": "Against 12 measured cases on GaN and SiC, ten of this method's conduction edges were within about 0.8 eV, as often high as low. MgO's was about 3 eV too low, and that of an oxide of Al and Ti 1.5 eV too high. So a change in the barrier for electrons between insulators was no better than predicting none.", "caveats": ["By our own rule, a cell is partly crystallised if its cations' strongest Bragg peak is over half a perfect crystal's. Glassy ones have 0.15 to 0.4 of it, and some lie between.", "The hybrid's gaps of these glasses can miss those of real films by about 2 eV either way. Silica's is 9.9 eV against a measured 8.9 (Afanas'ev and Stesmans, 2000), and MgO's barriers on GaN are 2.3 eV for holes and 0.1 for electrons, against a measured 1.2 and 2.8 (Supardan and colleagues, 2019)."], "against_photoemission": "This very pair wasn't compared. In the check's Ta₂O₅ on GaN, the insulator's conduction edge over the channel's valence edge is 0.78 eV above one group's measured value, and the barrier for holes is 0.44 eV above one group's measured value. Nitrogen moves the valence edge, and this design may miss by another amount.", "quench_ps": 13.8, "partly_crystallised": false, "strongest_bragg_peak_of_the_cations": 0.294, "barriers_ev": {"electrons": 1.027, "holes": 0.602}, "r2scan_gap_at_one_k_point_ev": 2.36, "largest_force_left_ev_angstrom": 0.083, "structure_from_learned_potential": {"lattice_angstrom": [[9.567, 5.524, 0.0], [-9.567, 5.524, 0.0], [0.0, 0.0, 46.238]], "sites_fractional": [["Ga", 0.9981, 0.5057, 0.6051], ["Ga", 0.1684, 0.8392, 0.6049], ["Ga", 0.0053, 0.0021, 0.6087], ["Ga", 0.1693, 0.3358, 0.6052], ["Ga", 0.3337, 0.6718, 0.6056], ["Ga", 0.3357, 0.1699, 0.6071], ["Ga", 0.5081, 0.5048, 0.606], ["Ga", 0.6698, 0.8396, 0.6053], ["Ga", 0.4995, 0.0013, 0.6082], ["Ga", 0.6646, 0.3337, 0.607], ["Ga", 0.8367, 0.6708, 0.6048], ["Ga", 0.842, 0.1776, 0.6109], ["N", 0.1652, 0.6698, 0.592], ["N", 0.3372, 0.0047, 0.5925], ["N", 0.1689, 0.1674, 0.5932], ["N", 0.3381, 0.5046, 0.5939], ["N", 0.5025, 0.8383, 0.5929], ["N", 0.5003, 0.3351, 0.5924], ["N", 0.6709, 0.674, 0.5915], ["N", 0.8406, 0.0104, 0.5956], ["N", 0.6711, 0.1659, 0.5945], ["N", 0.8284, 0.5007, 0.5918], ["N", 0.0021, 0.8381, 0.5919], ["N", 0.002, 0.3385, 0.5933], ["Ga", 0.1661, 0.6668, 0.5501], ["Ga", 0.3344, 0.0009, 0.5506], ["Ga", 0.167, 0.1657, 0.5509], ["Ga", 0.3344, 0.5006, 0.5509], ["Ga", 0.5005, 0.8346, 0.5506], ["Ga", 0.5001, 0.3332, 0.5506], ["Ga", 0.6673, 0.6675, 0.55], ["Ga", 0.8354, 0.0026, 0.5518], ["Ga", 0.6676, 0.1659, 0.5517], ["Ga", 0.832, 0.4998, 0.5502], ["Ga", 0.0003, 0.8342, 0.5502], ["Ga", 0.999, 0.333, 0.5509], ["N", 0.0, 0.5, 0.5368], ["N", 0.1667, 0.8333, 0.5368], ["N", 0.0, 0.0, 0.5368], ["N", 0.1667, 0.3333, 0.5368], ["N", 0.3333, 0.6667, 0.5368], ["N", 0.3333, 0.1667, 0.5368], ["N", 0.5, 0.5, 0.5368], ["N", 0.6667, 0.8333, 0.5368], ["N", 0.5, 0.0, 0.5368], ["N", 0.6667, 0.3333, 0.5368], ["N", 0.8333, 0.6667, 0.5368], ["N", 0.8333, 0.1667, 0.5368], ["Ga", 0.0, 0.5, 0.4945], ["Ga", 0.1667, 0.8333, 0.4945], ["Ga", 0.0, 0.0, 0.4945], ["Ga", 0.1667, 0.3333, 0.4945], ["Ga", 0.3333, 0.6667, 0.4945], ["Ga", 0.3333, 0.1667, 0.4945], ["Ga", 0.5, 0.5, 0.4945], ["Ga", 0.6667, 0.8333, 0.4945], ["Ga", 0.5, 0.0, 0.4945], ["Ga", 0.6667, 0.3333, 0.4945], ["Ga", 0.8333, 0.6667, 0.4945], ["Ga", 0.8333, 0.1667, 0.4945], ["N", 0.1667, 0.6667, 0.4806], ["N", 0.3333, 1.0, 0.4806], ["N", 0.1667, 0.1667, 0.4806], ["N", 0.3333, 0.5, 0.4806], ["N", 0.5, 0.8333, 0.4806], ["N", 0.5, 0.3333, 0.4806], ["N", 0.6667, 0.6667, 0.4806], ["N", 0.8333, 1.0, 0.4806], ["N", 0.6667, 0.1667, 0.4806], ["N", 0.8333, 0.5, 0.4806], ["N", 0.0, 0.8333, 0.4806], ["N", 1.0, 0.3333, 0.4806], ["Ga", 0.1667, 0.6667, 0.4383], ["Ga", 0.3333, 1.0, 0.4383], ["Ga", 0.1667, 0.1667, 0.4383], ["Ga", 0.3333, 0.5, 0.4383], ["Ga", 0.5, 0.8333, 0.4383], ["Ga", 0.5, 0.3333, 0.4383], ["Ga", 0.6667, 0.6667, 0.4383], ["Ga", 0.8333, 1.0, 0.4383], ["Ga", 0.6667, 0.1667, 0.4383], ["Ga", 0.8333, 0.5, 0.4383], ["Ga", 0.0, 0.8333, 0.4383], ["Ga", 1.0, 0.3333, 0.4383], ["N", 0.0, 0.5, 0.4245], ["N", 0.1667, 0.8333, 0.4245], ["N", 0.0, 0.0, 0.4245], ["N", 0.1667, 0.3333, 0.4245], ["N", 0.3333, 0.6667, 0.4245], ["N", 0.3333, 0.1667, 0.4245], ["N", 0.5, 0.5, 0.4245], ["N", 0.6667, 0.8333, 0.4245], ["N", 0.5, 0.0, 0.4245], ["N", 0.6667, 0.3333, 0.4245], ["N", 0.8333, 0.6667, 0.4245], ["N", 0.8333, 0.1667, 0.4245], ["Ga", 0.0, 0.5, 0.3821], ["Ga", 0.1667, 0.8333, 0.3821], ["Ga", 0.0, 0.0, 0.3821], ["Ga", 0.1667, 0.3333, 0.3821], ["Ga", 0.3333, 0.6667, 0.3821], ["Ga", 0.3333, 0.1667, 0.3821], ["Ga", 0.5, 0.5, 0.3821], ["Ga", 0.6667, 0.8333, 0.3821], ["Ga", 0.5, 0.0, 0.3821], ["Ga", 0.6667, 0.3333, 0.3821], ["Ga", 0.8333, 0.6667, 0.3821], ["Ga", 0.8333, 0.1667, 0.3821], ["N", 0.1667, 0.6667, 0.3683], ["N", 0.3333, 1.0, 0.3683], ["N", 0.1667, 0.1667, 0.3683], ["N", 0.3333, 0.5, 0.3683], ["N", 0.5, 0.8333, 0.3683], ["N", 0.5, 0.3333, 0.3683], ["N", 0.6667, 0.6667, 0.3683], ["N", 0.8333, 1.0, 0.3683], ["N", 0.6667, 0.1667, 0.3683], ["N", 0.8333, 0.5, 0.3683], ["N", 0.0, 0.8333, 0.3683], ["N", 1.0, 0.3333, 0.3683], ["H", 0.3333, 1.0, 0.3462], ["H", 0.1667, 0.1667, 0.3462], ["H", 0.3333, 0.5, 0.3462], ["H", 0.5, 0.8333, 0.3462], ["H", 0.6667, 0.6667, 0.3462], ["H", 0.6667, 0.1667, 0.3462], ["H", 0.8333, 0.5, 0.3462], ["H", 0.0, 0.8333, 0.3462], ["H", 1.0, 0.3333, 0.3462], ["Ga", 0.9969, 0.5023, 0.0026], ["Ga", 0.1667, 0.8382, 0.0002], ["Ga", 0.0012, 0.0024, 0.0003], ["Ga", 0.1653, 0.3393, 0.001], ["Ga", 0.3346, 0.6709, 0.9982], ["Ga", 0.3312, 0.1698, 0.9998], ["Ga", 0.4955, 0.5023, 0.9998], ["Ga", 0.6664, 0.8374, 0.9996], ["Ga", 0.4954, 0.9992, 0.9988], ["Ga", 0.6614, 0.3404, 0.9992], ["Ga", 0.8351, 0.6742, 0.9994], ["Ga", 0.8335, 0.1719, 0.0012], ["N", 0.1682, 0.6705, 0.0129], ["N", 0.3337, 0.0036, 0.0142], ["N", 0.1654, 0.1716, 0.0136], ["N", 0.3323, 0.5062, 0.0143], ["N", 0.4995, 0.8364, 0.0134], ["N", 0.497, 0.337, 0.0143], ["N", 0.6651, 0.67, 0.0126], ["N", 0.833, 0.0032, 0.0133], ["N", 0.6621, 0.1703, 0.0118], ["N", 0.8282, 0.5031, 0.0144], ["N", 0.0005, 0.8363, 0.015], ["N", 0.9981, 0.3363, 0.0151], ["Ga", 0.1679, 0.6679, 0.0558], ["Ga", 0.3338, 0.0006, 0.056], ["Ga", 0.1667, 0.1671, 0.056], ["Ga", 0.3336, 0.5012, 0.0561], ["Ga", 0.4996, 0.8333, 0.0557], ["Ga", 0.4997, 0.3338, 0.0561], ["Ga", 0.6667, 0.6668, 0.0555], ["Ga", 0.8333, 1.0, 0.0559], ["Ga", 0.6653, 0.1672, 0.0554], ["Ga", 0.8318, 0.5003, 0.0562], ["Ga", 0.0001, 0.8333, 0.0564], ["Ga", 0.0001, 0.3336, 0.0568], ["N", 0.0, 0.5, 0.07], ["N", 0.1667, 0.8333, 0.07], ["N", 0.0, 0.0, 0.07], ["N", 0.1667, 0.3333, 0.07], ["N", 0.3333, 0.6667, 0.07], ["N", 0.3333, 0.1667, 0.07], ["N", 0.5, 0.5, 0.07], ["N", 0.6667, 0.8333, 0.07], ["N", 0.5, 0.0, 0.07], ["N", 0.6667, 0.3333, 0.07], ["N", 0.8333, 0.6667, 0.07], ["N", 0.8333, 0.1667, 0.07], ["Ga", 0.0, 0.5, 0.1123], ["Ga", 0.1667, 0.8333, 0.1123], ["Ga", 0.0, 0.0, 0.1123], ["Ga", 0.1667, 0.3333, 0.1123], ["Ga", 0.3333, 0.6667, 0.1123], ["Ga", 0.3333, 0.1667, 0.1123], ["Ga", 0.5, 0.5, 0.1123], ["Ga", 0.6667, 0.8333, 0.1123], ["Ga", 0.5, 0.0, 0.1123], ["Ga", 0.6667, 0.3333, 0.1123], ["Ga", 0.8333, 0.6667, 0.1123], ["Ga", 0.8333, 0.1667, 0.1123], ["N", 0.1667, 0.6667, 0.1262], ["N", 0.3333, 1.0, 0.1262], ["N", 0.1667, 0.1667, 0.1262], ["N", 0.3333, 0.5, 0.1262], ["N", 0.5, 0.8333, 0.1262], ["N", 0.5, 0.3333, 0.1262], ["N", 0.6667, 0.6667, 0.1262], ["N", 0.8333, 1.0, 0.1262], ["N", 0.6667, 0.1667, 0.1262], ["N", 0.8333, 0.5, 0.1262], ["N", 0.0, 0.8333, 0.1262], ["N", 1.0, 0.3333, 0.1262], ["Ga", 0.1667, 0.6667, 0.1685], ["Ga", 0.3333, 1.0, 0.1685], ["Ga", 0.1667, 0.1667, 0.1685], ["Ga", 0.3333, 0.5, 0.1685], ["Ga", 0.5, 0.8333, 0.1685], ["Ga", 0.5, 0.3333, 0.1685], ["Ga", 0.6667, 0.6667, 0.1685], ["Ga", 0.8333, 1.0, 0.1685], ["Ga", 0.6667, 0.1667, 0.1685], ["Ga", 0.8333, 0.5, 0.1685], ["Ga", 0.0, 0.8333, 0.1685], ["Ga", 1.0, 0.3333, 0.1685], ["N", 0.0, 0.5, 0.1824], ["N", 0.1667, 0.8333, 0.1824], ["N", 0.0, 0.0, 0.1824], ["N", 0.1667, 0.3333, 0.1824], ["N", 0.3333, 0.6667, 0.1824], ["N", 0.3333, 0.1667, 0.1824], ["N", 0.5, 0.5, 0.1824], ["N", 0.6667, 0.8333, 0.1824], ["N", 0.5, 0.0, 0.1824], ["N", 0.6667, 0.3333, 0.1824], ["N", 0.8333, 0.6667, 0.1824], ["N", 0.8333, 0.1667, 0.1824], ["Ga", 0.0, 0.5, 0.2247], ["Ga", 0.1667, 0.8333, 0.2247], ["Ga", 0.0, 0.0, 0.2247], ["Ga", 0.1667, 0.3333, 0.2247], ["Ga", 0.3333, 0.6667, 0.2247], ["Ga", 0.3333, 0.1667, 0.2247], ["Ga", 0.5, 0.5, 0.2247], ["Ga", 0.6667, 0.8333, 0.2247], ["Ga", 0.5, 0.0, 0.2247], ["Ga", 0.6667, 0.3333, 0.2247], ["Ga", 0.8333, 0.6667, 0.2247], ["Ga", 0.8333, 0.1667, 0.2247], ["N", 0.1667, 0.6667, 0.2385], ["N", 0.3333, 1.0, 0.2385], ["N", 0.1667, 0.1667, 0.2385], ["N", 0.3333, 0.5, 0.2385], ["N", 0.5, 0.8333, 0.2385], ["N", 0.5, 0.3333, 0.2385], ["N", 0.6667, 0.6667, 0.2385], ["N", 0.8333, 1.0, 0.2385], ["N", 0.6667, 0.1667, 0.2385], ["N", 0.8333, 0.5, 0.2385], ["N", 0.0, 0.8333, 0.2385], ["N", 1.0, 0.3333, 0.2385], ["H", 0.3333, 1.0, 0.2606], ["H", 0.1667, 0.1667, 0.2606], ["H", 0.3333, 0.5, 0.2606], ["H", 0.5, 0.8333, 0.2606], ["H", 0.6667, 0.6667, 0.2606], ["H", 0.6667, 0.1667, 0.2606], ["H", 0.8333, 0.5, 0.2606], ["H", 0.0, 0.8333, 0.2606], ["H", 1.0, 0.3333, 0.2606], ["Ta", 0.523, 0.6996, 0.8162], ["O", 0.3623, 0.1762, 0.6469], ["O", 0.8075, 0.4925, 0.6968], ["O", 0.0912, 0.949, 0.7086], ["O", 0.1468, 0.503, 0.9093], ["Ta", 0.4297, 0.4472, 0.7097], ["Ta", 0.3479, 0.0242, 0.9346], ["N", 0.8382, 0.3666, 0.9112], ["O", 0.8976, 0.7416, 0.8145], ["O", 0.863, 0.3949, 0.8166], ["O", 0.8434, 0.188, 0.9617], ["O", 0.5319, 0.6241, 0.6937], ["Ta", 0.5959, 0.6402, 0.8861], ["O", 0.9722, 0.6483, 0.9124], ["O", 0.9754, 0.1206, 0.8077], ["O", 0.3305, 0.3684, 0.9143], ["Ta", 0.6721, 0.3668, 0.7273], ["O", 0.2424, 0.1142, 0.7456], ["O", 0.4651, 0.96, 0.958], ["O", 0.6168, 0.5086, 0.7352], ["O", 0.4312, 0.7403, 0.8532], ["O", 0.0176, 0.4173, 0.6952], ["O", 0.9888, 0.1233, 0.7033], ["O", 0.6177, 0.5091, 0.908], ["O", 0.3457, 0.5988, 0.7987], ["Ta", 0.488, 0.1617, 0.671], ["O", 0.167, 0.8562, 0.6448], ["O", 0.9304, 0.1319, 0.9036], ["O", 0.1661, 0.3772, 0.9622], ["O", 0.246, 0.3657, 0.6962], ["O", 0.8492, 0.6967, 0.6449], ["Ta", 0.4682, 0.3389, 0.9342], ["Ta", 0.06, 0.0822, 0.7386], ["Ta", 0.825, 0.3726, 0.6697], ["O", 0.9783, 0.9692, 0.8483], ["Ta", 0.2205, 0.4261, 0.7791], ["O", 0.1607, 0.5162, 0.7513], ["Ta", 0.9856, 0.4963, 0.8847], ["O", 0.6686, 0.8268, 0.6455], ["O", 0.18, 0.8661, 0.9605], ["Ta", 0.437, 0.9838, 0.8042], ["N", 0.6554, 0.295, 0.6471], ["Ta", 0.0058, 0.8399, 0.6727], ["O", 0.9521, 0.9456, 0.7662], ["O", 0.8218, 0.3965, 0.7524], ["Ta", 0.724, 0.3078, 0.789], ["O", 0.6661, 0.8461, 0.8951], ["O", 0.3801, 0.8671, 0.9062], ["Ta", 0.1314, 0.6079, 0.7192], ["Ta", 0.5221, 0.4349, 0.7759], ["Ta", 0.9113, 0.2418, 0.8248], ["N", 0.8603, 0.6873, 0.9587], ["Ta", 0.0139, 0.8502, 0.937], ["O", 0.4815, 0.3096, 0.699], ["Ta", 0.7653, 0.6013, 0.8377], ["O", 0.9678, 0.496, 0.9634], ["N", 0.5575, 0.2851, 0.7626], ["O", 0.3609, 0.9741, 0.7679], ["O", 0.0155, 0.9817, 0.6487], ["Ta", 0.321, 0.8042, 0.868], ["O", 0.6473, 0.8473, 0.9594], ["Ta", 0.8458, 0.5191, 0.941], ["O", 0.459, 0.4748, 0.9607], ["Ta", 0.529, 0.8434, 0.9314], ["O", 0.565, 0.5243, 0.644], ["Ta", 0.6792, 0.6893, 0.6652], ["O", 0.6555, 0.3804, 0.9579], ["O", 0.3266, 0.9272, 0.8385], ["N", 0.3638, 0.9896, 0.6987], ["O", 0.6611, 0.2236, 0.7002], ["O", 0.7795, 0.1716, 0.7914], ["O", 0.4538, 0.6528, 0.9114], ["O", 0.3812, 0.4608, 0.7477], ["N", 0.5563, 0.5836, 0.8461], ["O", 0.1509, 0.31, 0.6442], ["O", 0.0931, 0.3756, 0.8084], ["N", 0.3025, 0.697, 0.7025], ["O", 0.3567, 0.6749, 0.957], ["O", 0.8198, 0.0933, 0.8529], ["O", 0.7838, 0.7351, 0.8697], ["O", 0.9526, 0.4964, 0.6435], ["O", 0.1413, 0.6677, 0.8653], ["O", 0.1385, 0.7617, 0.7412], ["Ta", 0.8202, 0.1907, 0.9229], ["O", 0.3483, 0.3541, 0.7943], ["O", 0.0116, 0.9831, 0.9613], ["Ta", 0.2544, 0.9533, 0.7323], ["O", 0.1033, 0.2471, 0.7561], ["O", 0.6633, 0.4556, 0.8071], ["O", 0.9352, 0.9048, 0.9074], ["O", 0.5937, 0.6316, 0.7872], ["Ta", 0.2915, 0.8121, 0.6709], ["Ta", 0.9077, 0.93, 0.809], ["O", 0.9831, 0.3646, 0.8602], ["O", 0.3175, 0.7034, 0.6437], ["O", 0.8488, 0.53, 0.8606], ["Ta", 0.278, 0.4932, 0.9332], ["O", 0.4655, 0.9916, 0.6489], ["O", 0.6438, 0.0406, 0.9175], ["O", 0.5156, 0.8747, 0.8024], ["O", 0.7246, 0.8583, 0.818], ["N", 0.3545, 0.1721, 0.9593], ["O", 0.1895, 0.9531, 0.9115], ["Ta", 0.8597, 0.9676, 0.8783], ["O", 0.0889, 0.7179, 0.6865], ["Ta", 0.056, 0.28, 0.6785], ["O", 0.4677, 0.1863, 0.9116], ["O", 0.5626, 0.1635, 0.8133], ["O", 0.8322, 0.7782, 0.6926], ["O", 0.8795, 0.2219, 0.654]]}, "structure_after_r2scan": {"lattice_angstrom": [[9.567, 5.524, 0.0], [-9.567, 5.524, 0.0], [0.0, 0.0, 46.238]], "sites_fractional": [["Ga", 0.9966, 0.5014, 0.6053], ["Ga", 0.1675, 0.8351, 0.6051], ["Ga", 0.0045, 0.9978, 0.609], ["Ga", 0.1672, 0.3311, 0.6057], ["Ga", 0.3326, 0.6679, 0.6063], ["Ga", 0.3349, 0.1664, 0.607], ["Ga", 0.5058, 0.5004, 0.6061], ["Ga", 0.668, 0.8355, 0.6056], ["Ga", 0.4983, 0.9974, 0.6081], ["Ga", 0.6633, 0.3298, 0.6072], ["Ga", 0.8344, 0.6663, 0.6049], ["Ga", 0.8401, 0.1729, 0.611], ["N", 0.1646, 0.666, 0.5923], ["N", 0.3359, 0.0009, 0.5925], ["N", 0.1676, 0.1634, 0.5932], ["N", 0.3358, 0.5006, 0.5941], ["N", 0.5009, 0.8343, 0.593], ["N", 0.4994, 0.332, 0.5924], ["N", 0.6691, 0.6701, 0.5917], ["N", 0.8394, 0.0058, 0.5957], ["N", 0.6699, 0.1623, 0.5945], ["N", 0.8276, 0.4971, 0.592], ["N", 0.0005, 0.8337, 0.5921], ["N", 0.0006, 0.3345, 0.5934], ["Ga", 0.1661, 0.6666, 0.5504], ["Ga", 0.3343, 0.0006, 0.5507], ["Ga", 0.1668, 0.1653, 0.551], ["Ga", 0.3339, 0.5002, 0.5511], ["Ga", 0.5002, 0.8342, 0.5507], ["Ga", 0.5001, 0.3329, 0.5506], ["Ga", 0.6671, 0.6671, 0.5501], ["Ga", 0.8352, 0.0021, 0.5519], ["Ga", 0.6675, 0.1656, 0.5517], ["Ga", 0.8319, 0.4994, 0.5503], ["Ga", 0.0001, 0.8338, 0.5504], ["Ga", 0.9991, 0.3327, 0.551], ["N", 0.0, 0.5, 0.5368], ["N", 0.1667, 0.8333, 0.5368], ["N", 0.0, 0.0, 0.5368], ["N", 0.1667, 0.3333, 0.5368], ["N", 0.3333, 0.6667, 0.5368], ["N", 0.3333, 0.1667, 0.5368], ["N", 0.5, 0.5, 0.5368], ["N", 0.6667, 0.8333, 0.5368], ["N", 0.5, 0.0, 0.5368], ["N", 0.6667, 0.3333, 0.5368], ["N", 0.8333, 0.6667, 0.5368], ["N", 0.8333, 0.1667, 0.5368], ["Ga", 0.0, 0.5, 0.4945], ["Ga", 0.1667, 0.8333, 0.4945], ["Ga", 0.0, 0.0, 0.4945], ["Ga", 0.1667, 0.3333, 0.4945], ["Ga", 0.3333, 0.6667, 0.4945], ["Ga", 0.3333, 0.1667, 0.4945], ["Ga", 0.5, 0.5, 0.4945], ["Ga", 0.6667, 0.8333, 0.4945], ["Ga", 0.5, 0.0, 0.4945], ["Ga", 0.6667, 0.3333, 0.4945], ["Ga", 0.8333, 0.6667, 0.4945], ["Ga", 0.8333, 0.1667, 0.4945], ["N", 0.1667, 0.6667, 0.4806], ["N", 0.3333, 1.0, 0.4806], ["N", 0.1667, 0.1667, 0.4806], ["N", 0.3333, 0.5, 0.4806], ["N", 0.5, 0.8333, 0.4806], ["N", 0.5, 0.3333, 0.4806], ["N", 0.6667, 0.6667, 0.4806], ["N", 0.8333, 1.0, 0.4806], ["N", 0.6667, 0.1667, 0.4806], ["N", 0.8333, 0.5, 0.4806], ["N", 0.0, 0.8333, 0.4806], ["N", 1.0, 0.3333, 0.4806], ["Ga", 0.1667, 0.6667, 0.4383], ["Ga", 0.3333, 1.0, 0.4383], ["Ga", 0.1667, 0.1667, 0.4383], ["Ga", 0.3333, 0.5, 0.4383], ["Ga", 0.5, 0.8333, 0.4383], ["Ga", 0.5, 0.3333, 0.4383], ["Ga", 0.6667, 0.6667, 0.4383], ["Ga", 0.8333, 1.0, 0.4383], ["Ga", 0.6667, 0.1667, 0.4383], ["Ga", 0.8333, 0.5, 0.4383], ["Ga", 0.0, 0.8333, 0.4383], ["Ga", 1.0, 0.3333, 0.4383], ["N", 0.0, 0.5, 0.4245], ["N", 0.1667, 0.8333, 0.4245], ["N", 0.0, 0.0, 0.4245], ["N", 0.1667, 0.3333, 0.4245], ["N", 0.3333, 0.6667, 0.4245], ["N", 0.3333, 0.1667, 0.4245], ["N", 0.5, 0.5, 0.4245], ["N", 0.6667, 0.8333, 0.4245], ["N", 0.5, 0.0, 0.4245], ["N", 0.6667, 0.3333, 0.4245], ["N", 0.8333, 0.6667, 0.4245], ["N", 0.8333, 0.1667, 0.4245], ["Ga", 0.0, 0.5, 0.3821], ["Ga", 0.1667, 0.8333, 0.3821], ["Ga", 0.0, 0.0, 0.3821], ["Ga", 0.1667, 0.3333, 0.3821], ["Ga", 0.3333, 0.6667, 0.3821], ["Ga", 0.3333, 0.1667, 0.3821], ["Ga", 0.5, 0.5, 0.3821], ["Ga", 0.6667, 0.8333, 0.3821], ["Ga", 0.5, 0.0, 0.3821], ["Ga", 0.6667, 0.3333, 0.3821], ["Ga", 0.8333, 0.6667, 0.3821], ["Ga", 0.8333, 0.1667, 0.3821], ["N", 0.1667, 0.6667, 0.3683], ["N", 0.3333, 1.0, 0.3683], ["N", 0.1667, 0.1667, 0.3683], ["N", 0.3333, 0.5, 0.3683], ["N", 0.5, 0.8333, 0.3683], ["N", 0.5, 0.3333, 0.3683], ["N", 0.6667, 0.6667, 0.3683], ["N", 0.8333, 1.0, 0.3683], ["N", 0.6667, 0.1667, 0.3683], ["N", 0.8333, 0.5, 0.3683], ["N", 0.0, 0.8333, 0.3683], ["N", 1.0, 0.3333, 0.3683], ["H", 0.3333, 1.0, 0.3462], ["H", 0.1667, 0.1667, 0.3462], ["H", 0.3333, 0.5, 0.3462], ["H", 0.5, 0.8333, 0.3462], ["H", 0.6667, 0.6667, 0.3462], ["H", 0.6667, 0.1667, 0.3462], ["H", 0.8333, 0.5, 0.3462], ["H", 0.0, 0.8333, 0.3462], ["H", 1.0, 0.3333, 0.3462], ["Ga", 0.9976, 0.4986, 0.0027], ["Ga", 0.1679, 0.8353, 0.0005], ["Ga", 0.0018, 0.9991, 0.0002], ["Ga", 0.1656, 0.3354, 0.0011], ["Ga", 0.3346, 0.6667, 0.998], ["Ga", 0.3323, 0.1657, 0.9995], ["Ga", 0.4956, 0.4978, 0.9998], ["Ga", 0.6666, 0.8336, 0.9999], ["Ga", 0.4957, 0.9949, 0.9989], ["Ga", 0.6622, 0.337, 0.9992], ["Ga", 0.8358, 0.6699, 0.9993], ["Ga", 0.8343, 0.1681, 0.001], ["N", 0.1688, 0.6673, 0.0129], ["N", 0.3349, 0.0005, 0.0143], ["N", 0.1666, 0.1681, 0.0134], ["N", 0.3329, 0.5028, 0.0142], ["N", 0.4993, 0.8323, 0.0135], ["N", 0.4977, 0.3333, 0.0143], ["N", 0.6656, 0.6662, 0.0126], ["N", 0.8336, 0.9995, 0.0133], ["N", 0.663, 0.1669, 0.0117], ["N", 0.8292, 0.4996, 0.0145], ["N", 0.0014, 0.8335, 0.0149], ["N", 0.9986, 0.3326, 0.0152], ["Ga", 0.168, 0.6674, 0.0557], ["Ga", 0.3338, 0.0004, 0.056], ["Ga", 0.167, 0.1668, 0.0558], ["Ga", 0.3337, 0.501, 0.056], ["Ga", 0.4995, 0.833, 0.0558], ["Ga", 0.4998, 0.3333, 0.056], ["Ga", 0.6666, 0.6663, 0.0555], ["Ga", 0.8336, 0.9996, 0.0559], ["Ga", 0.6654, 0.1668, 0.0553], ["Ga", 0.832, 0.5, 0.0563], ["Ga", 0.0001, 0.833, 0.0564], ["Ga", 0.0001, 0.3331, 0.0568], ["N", 0.0, 0.5, 0.07], ["N", 0.1667, 0.8333, 0.07], ["N", 0.0, 0.0, 0.07], ["N", 0.1667, 0.3333, 0.07], ["N", 0.3333, 0.6667, 0.07], ["N", 0.3333, 0.1667, 0.07], ["N", 0.5, 0.5, 0.07], ["N", 0.6667, 0.8333, 0.07], ["N", 0.5, 0.0, 0.07], ["N", 0.6667, 0.3333, 0.07], ["N", 0.8333, 0.6667, 0.07], ["N", 0.8333, 0.1667, 0.07], ["Ga", 0.0, 0.5, 0.1123], ["Ga", 0.1667, 0.8333, 0.1123], ["Ga", 0.0, 0.0, 0.1123], ["Ga", 0.1667, 0.3333, 0.1123], ["Ga", 0.3333, 0.6667, 0.1123], ["Ga", 0.3333, 0.1667, 0.1123], ["Ga", 0.5, 0.5, 0.1123], ["Ga", 0.6667, 0.8333, 0.1123], ["Ga", 0.5, 0.0, 0.1123], ["Ga", 0.6667, 0.3333, 0.1123], ["Ga", 0.8333, 0.6667, 0.1123], ["Ga", 0.8333, 0.1667, 0.1123], ["N", 0.1667, 0.6667, 0.1262], ["N", 0.3333, 1.0, 0.1262], ["N", 0.1667, 0.1667, 0.1262], ["N", 0.3333, 0.5, 0.1262], ["N", 0.5, 0.8333, 0.1262], ["N", 0.5, 0.3333, 0.1262], ["N", 0.6667, 0.6667, 0.1262], ["N", 0.8333, 1.0, 0.1262], ["N", 0.6667, 0.1667, 0.1262], ["N", 0.8333, 0.5, 0.1262], ["N", 0.0, 0.8333, 0.1262], ["N", 1.0, 0.3333, 0.1262], ["Ga", 0.1667, 0.6667, 0.1685], ["Ga", 0.3333, 1.0, 0.1685], ["Ga", 0.1667, 0.1667, 0.1685], ["Ga", 0.3333, 0.5, 0.1685], ["Ga", 0.5, 0.8333, 0.1685], ["Ga", 0.5, 0.3333, 0.1685], ["Ga", 0.6667, 0.6667, 0.1685], ["Ga", 0.8333, 1.0, 0.1685], ["Ga", 0.6667, 0.1667, 0.1685], ["Ga", 0.8333, 0.5, 0.1685], ["Ga", 0.0, 0.8333, 0.1685], ["Ga", 1.0, 0.3333, 0.1685], ["N", 0.0, 0.5, 0.1824], ["N", 0.1667, 0.8333, 0.1824], ["N", 0.0, 0.0, 0.1824], ["N", 0.1667, 0.3333, 0.1824], ["N", 0.3333, 0.6667, 0.1824], ["N", 0.3333, 0.1667, 0.1824], ["N", 0.5, 0.5, 0.1824], ["N", 0.6667, 0.8333, 0.1824], ["N", 0.5, 0.0, 0.1824], ["N", 0.6667, 0.3333, 0.1824], ["N", 0.8333, 0.6667, 0.1824], ["N", 0.8333, 0.1667, 0.1824], ["Ga", 0.0, 0.5, 0.2247], ["Ga", 0.1667, 0.8333, 0.2247], ["Ga", 0.0, 0.0, 0.2247], ["Ga", 0.1667, 0.3333, 0.2247], ["Ga", 0.3333, 0.6667, 0.2247], ["Ga", 0.3333, 0.1667, 0.2247], ["Ga", 0.5, 0.5, 0.2247], ["Ga", 0.6667, 0.8333, 0.2247], ["Ga", 0.5, 0.0, 0.2247], ["Ga", 0.6667, 0.3333, 0.2247], ["Ga", 0.8333, 0.6667, 0.2247], ["Ga", 0.8333, 0.1667, 0.2247], ["N", 0.1667, 0.6667, 0.2385], ["N", 0.3333, 1.0, 0.2385], ["N", 0.1667, 0.1667, 0.2385], ["N", 0.3333, 0.5, 0.2385], ["N", 0.5, 0.8333, 0.2385], ["N", 0.5, 0.3333, 0.2385], ["N", 0.6667, 0.6667, 0.2385], ["N", 0.8333, 1.0, 0.2385], ["N", 0.6667, 0.1667, 0.2385], ["N", 0.8333, 0.5, 0.2385], ["N", 0.0, 0.8333, 0.2385], ["N", 1.0, 0.3333, 0.2385], ["H", 0.3333, 1.0, 0.2606], ["H", 0.1667, 0.1667, 0.2606], ["H", 0.3333, 0.5, 0.2606], ["H", 0.5, 0.8333, 0.2606], ["H", 0.6667, 0.6667, 0.2606], ["H", 0.6667, 0.1667, 0.2606], ["H", 0.8333, 0.5, 0.2606], ["H", 0.0, 0.8333, 0.2606], ["H", 1.0, 0.3333, 0.2606], ["Ta", 0.5163, 0.6796, 0.8164], ["O", 0.3583, 0.1673, 0.6466], ["O", 0.81, 0.4774, 0.6983], ["O", 0.0821, 0.9311, 0.7086], ["O", 0.1435, 0.4875, 0.9092], ["Ta", 0.4278, 0.4362, 0.7095], ["Ta", 0.3507, 0.0161, 0.9342], ["N", 0.837, 0.353, 0.9117], ["O", 0.8921, 0.723, 0.8144], ["O", 0.8504, 0.3699, 0.818], ["O", 0.8461, 0.1753, 0.9616], ["O", 0.5275, 0.6159, 0.6947], ["Ta", 0.5907, 0.6257, 0.8859], ["O", 0.9731, 0.6344, 0.9122], ["O", 0.9717, 0.1029, 0.8082], ["O", 0.331, 0.3589, 0.9142], ["Ta", 0.6664, 0.3489, 0.7273], ["O", 0.2288, 0.0815, 0.7474], ["O", 0.4649, 0.9513, 0.9583], ["O", 0.6119, 0.4911, 0.7354], ["O", 0.4304, 0.7219, 0.854], ["O", 0.0149, 0.4041, 0.6955], ["O", 0.9843, 0.1089, 0.7034], ["O", 0.6191, 0.4998, 0.9082], ["O", 0.339, 0.5775, 0.7993], ["Ta", 0.4824, 0.1502, 0.6706], ["O", 0.162, 0.8424, 0.6449], ["O", 0.9294, 0.1145, 0.9035], ["O", 0.1663, 0.3668, 0.9623], ["O", 0.2427, 0.3541, 0.6964], ["O", 0.841, 0.6848, 0.6451], ["Ta", 0.4696, 0.3314, 0.9341], ["Ta", 0.0503, 0.0597, 0.7387], ["Ta", 0.8219, 0.3601, 0.6694], ["O", 0.9754, 0.9515, 0.8484], ["Ta", 0.213, 0.4069, 0.7786], ["O", 0.154, 0.4998, 0.7511], ["Ta", 0.9806, 0.4799, 0.8841], ["O", 0.6652, 0.8217, 0.6458], ["O", 0.1835, 0.8598, 0.9608], ["Ta", 0.4293, 0.9598, 0.8031], ["N", 0.6522, 0.2906, 0.6472], ["Ta", 0.9986, 0.8258, 0.6725], ["O", 0.9382, 0.9266, 0.7662], ["O", 0.814, 0.3742, 0.7529], ["Ta", 0.7163, 0.2864, 0.7892], ["O", 0.6637, 0.8318, 0.8958], ["O", 0.3807, 0.8561, 0.9058], ["Ta", 0.1201, 0.5923, 0.7199], ["Ta", 0.5148, 0.4159, 0.7758], ["Ta", 0.9046, 0.222, 0.8249], ["N", 0.8655, 0.6794, 0.9589], ["Ta", 0.0171, 0.8438, 0.9376], ["O", 0.4776, 0.2964, 0.699], ["Ta", 0.7583, 0.5839, 0.8374], ["O", 0.968, 0.4854, 0.9637], ["N", 0.5501, 0.2655, 0.7624], ["O", 0.3545, 0.945, 0.7662], ["O", 0.0125, 0.9702, 0.6487], ["Ta", 0.319, 0.7874, 0.8678], ["O", 0.6455, 0.8372, 0.9597], ["Ta", 0.8481, 0.5096, 0.9408], ["O", 0.4596, 0.4663, 0.9608], ["Ta", 0.5274, 0.832, 0.9316], ["O", 0.5566, 0.517, 0.6445], ["Ta", 0.6721, 0.6824, 0.6654], ["O", 0.6571, 0.3748, 0.9581], ["O", 0.3208, 0.9042, 0.8375], ["N", 0.3563, 0.9806, 0.6979], ["O", 0.6554, 0.209, 0.6995], ["O", 0.7726, 0.1505, 0.7914], ["O", 0.4518, 0.6415, 0.9119], ["O", 0.3772, 0.4452, 0.7476], ["N", 0.5502, 0.5618, 0.8461], ["O", 0.1442, 0.2964, 0.6444], ["O", 0.0843, 0.3582, 0.8075], ["N", 0.2938, 0.692, 0.7043], ["O", 0.3543, 0.6653, 0.957], ["O", 0.8149, 0.0749, 0.8532], ["O", 0.7776, 0.7199, 0.8693], ["O", 0.9503, 0.4875, 0.6437], ["O", 0.1404, 0.6496, 0.8656], ["O", 0.1136, 0.7378, 0.7423], ["Ta", 0.8213, 0.176, 0.9228], ["O", 0.3406, 0.3337, 0.7938], ["O", 0.0135, 0.977, 0.9613], ["Ta", 0.2434, 0.9274, 0.7322], ["O", 0.1016, 0.2274, 0.7563], ["O", 0.6592, 0.4365, 0.8066], ["O", 0.933, 0.887, 0.9073], ["O", 0.5893, 0.6128, 0.7877], ["Ta", 0.2874, 0.8023, 0.6715], ["Ta", 0.9017, 0.9112, 0.8094], ["O", 0.98, 0.347, 0.8604], ["O", 0.3187, 0.6947, 0.6447], ["O", 0.8439, 0.5141, 0.8605], ["Ta", 0.2763, 0.4824, 0.9331], ["O", 0.4646, 0.9842, 0.6487], ["O", 0.6431, 0.0292, 0.9177], ["O", 0.5112, 0.8537, 0.8022], ["O", 0.7196, 0.8389, 0.8191], ["N", 0.3578, 0.1646, 0.9594], ["O", 0.1912, 0.9445, 0.9116], ["Ta", 0.857, 0.9498, 0.8785], ["O", 0.0832, 0.7054, 0.6864], ["Ta", 0.0535, 0.2673, 0.6792], ["O", 0.4697, 0.1791, 0.9117], ["O", 0.5524, 0.1401, 0.8123], ["O", 0.8249, 0.7667, 0.6926], ["O", 0.8738, 0.212, 0.6543]]}, "definitions": "The barrier for holes is the channel's valence edge less the insulator's, and that for electrons is the insulator's conduction edge less the channel's. By our own rule, the glass's valence edge passes over one filled level for every 20 anions, which in oxides usually puts it 0.2 to 0.7 eV under the highest, and with nitrogen can put it further. Its conduction edge passes over up to as many empty levels that are spread over fewer than ten atoms.", "run_times": ["r²SCAN and HSE06 on the channel's crystal (4 atoms): 11 s on 16 vCPUs (Intel Xeon).", "melt, quench and vibrations of the glass with PET-MAD, 6 runs (98 atoms): 808 to 2,066 s each on 4 vCPUs (AMD EPYC, Intel Xeon).", "r²SCAN relaxation of the glass in the DFT code, 6 runs (98 atoms): 106 to 384 s each on 16 vCPUs (AMD EPYC).", "levels of the glass in the DFT code, once with HSE06 and twice with dielectric-dependent PBE0, 6 runs (98 atoms): 179 to 394 s each on 16 vCPUs (AMD EPYC).", "melt and quench of the insulator on the channel with PET-MAD, 10 runs (278 atoms): 746 to 6,553 s each on 16 vCPUs (AMD EPYC, Intel Xeon).", "r²SCAN relaxation of the stack in the DFT code, 10 runs (368 atoms): 417 to 1,246 s each on 16 vCPUs (AMD EPYC, Intel Xeon)."]}